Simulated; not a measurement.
{"material": "amorphous SiO₂/largely crystalline HfO₂ with an oxide layer of 50% Ce and 50% Ti", "family": "dipole layers between amorphous silica and largely crystalline hafnia", "design": {"dopant": "Ti", "codopant": "Ce", "share": 50}, "added_cations_1e14_per_cm2": {"Ce": 3.63, "Ti": 3.63}, "method": "Learned potentials made this structure. NEP89 quenched the two films, and PET-MAD relaxed them, and then, with every mass set to 25 u, melted the middle of the stack at 5000 K, held it at 3200 K for 4.5 ps, cooled it to 1400 K in 9 ps and then to 100 K, and relaxed it. r²SCAN at 500 eV (PAW, Γ point, dipole correction) then relaxed it for up to 12 steps, towards 0.12 eV/Å. Atoms tagged 0 stayed where the potentials put them, and those tagged 2 moved as one body. The undoped stacks' and crystalline oxides' values were calculated beforehand in the DFT code, with the same PAW files. A threshold shift is the vacuum step of a blank, which is the same stack with a layer of HfO₂, less this stack's.", "check_against_measurements": "This method missed its check: for six elements, differences between mean shifts were 0.32 V off, where 0.25 was allowed and predicting no change gives 0.44. That supports a large change's direction, and not its size. The other quantities are unchecked. No measured shift was compared for Ce. Measured with Ti alone, in other stacks: about +0.25 V for 1 nm of its oxide (Maeng et al., Applied Physics Letters 96, 082905, 2010).", "limits": "There is no silicon channel, gate metal or fixed charge, and the layer was put at the interface by hand. The potentials have no explicit long-range electrostatics. PET-MAD's energies favour large dipoles more than r²SCAN's do, so it probably exaggerates differences between layers. The slab's free faces can set its gap. The melt's height is fixed by an assumed volume for each oxide, which the added thickness mostly repeats.", "note": "This is one small glass. Its step scatters from glass to glass by 0.6 to 1.2 V, depending on the layer, so only the mean of many is a prediction. A state's shares are as the DFT code divides it among the atoms, and another division would give other shares.", "zero_of_the_shifts": "The blank only adds HfO₂ to HfO₂, which should shift nothing, yet its vacuum step lies 0.26 ± 0.05 V from that of the stack with no layer, for an unknown cause. So the zero of these shifts is unsure by about that much, and those from the blank were mostly more negative than the measured ones.", "threshold_shift_of_all_cells_V": {"mean": -0.348, "standard_error": 0.055, "cells": 124, "mean_from_the_stack_with_no_layer": -0.085}, "r2SCAN": {"vacuum_step_hafnia_less_silica_eV": -2.011, "slab_gap_eV": 1.645, "highest_filled_state_shares": {"Si": 0.0, "O": 0.95, "Hf": 0.05, "Ce": 0.0, "Ti": 0.0}, "lowest_empty_state_shares": {"Si": 0.0, "O": 0.04, "Hf": 0.0, "Ce": 0.95, "Ti": 0.0}, "threshold_shift_V": -0.391, "largest_force_left_eV_per_angstrom": 0.043, "dopants": {"Ce": {"effective_coordination_number": 4.41, "oxygen_bond_angstrom": 2.183, "share_of_its_oxygens_on_Si": 0.4, "share_of_its_oxygens_on_Hf": 0.33}, "Ti": {"effective_coordination_number": 4.56, "oxygen_bond_angstrom": 1.882, "share_of_its_oxygens_on_Si": 0.11, "share_of_its_oxygens_on_Hf": 0.67}}, "Si_O_Si_bridges": 44, "oxygens_on_one_Si": 8, "O_O_bonds": 0}, "structure_from_the_learned_potentials": {"cell_angstrom": [10.5, 10.5, 29.0], "elements": "Si O O O O O Si Si Si O O Si O O O O Si O Si O O Si Si O O O Si O O Si O O Si Si O Si O Si O O Si Si Si O O O O O Si O O O O O O O O O Si O O O Si O Si O Si O O O Si O Hf Hf Hf O O O O O O O O O O O O Hf Hf Hf O O Hf Hf Hf O Hf Hf O Hf Hf O O O O O Hf O O O Hf Hf O Hf O O O Hf O Hf O O O O O O O O Hf O O O O O O Hf Hf Hf O Hf O O O O Ce Ti O O Ce O O O O O O Ce Ce Ti O O Ti O O O O Ti O O", "tags": "111000101110100101011000000101000111100011001001010100101011011010010101222211222112211111121122212121211122111121112212211112222212212122211122111111111111111111111111", "positions_angstrom": [[9.858, 5.5, 11.143], [9.069, 5.308, 9.744], [4.171, 10.387, 9.626], [1.648, 9.165, 5.497], [3.771, 7.743, 5.119], [7.476, 1.032, 5.76], [2.94, 2.438, 12.124], [8.667, 5.42, 8.173], [9.689, 4.064, 13.656], [1.788, 1.554, 11.451], [6.051, 4.154, 10.599], [5.131, 8.196, 5.906], [0.104, 0.034, 12.745], [7.151, 5.95, 8.053], [3.136, 3.356, 7.063], [7.136, 8.097, 18.006], [9.757, 3.975, 6.151], [0.102, 2.954, 14.38], [4.71, 3.02, 7.035], [4.165, 2.485, 11.072], [1.968, 4.192, 9.304], [0.182, 9.459, 6.113], [2.316, 7.725, 5.816], [6.136, 0.165, 7.782], [9.752, 8.157, 5.776], [8.655, 4.036, 7.34], [6.038, 0.501, 6.223], [2.042, 9.518, 11.121], [9.465, 2.635, 5.346], [2.232, 4.867, 10.764], [4.958, 1.707, 6.097], [1.26, 6.576, 5.396], [10.224, 6.617, 5.961], [3.511, 9.212, 10.558], [5.178, 5.27, 12.86], [5.447, 2.705, 10.148], [5.471, 3.676, 15.69], [5.891, 5.716, 7.065], [1.317, 1.88, 8.364], [0.708, 3.971, 6.868], [5.794, 0.031, 9.344], [5.238, 5.427, 11.254], [0.189, 0.71, 8.523], [9.818, 6.382, 7.532], [7.141, 8.849, 12.412], [0.458, 9.828, 7.689], [9.933, 0.17, 5.397], [6.332, 1.333, 10.199], [9.016, 1.282, 6.114], [2.279, 3.926, 12.085], [6.062, 6.858, 5.89], [10.478, 0.329, 10.068], [9.345, 1.273, 7.734], [4.539, 5.926, 7.956], [3.47, 7.837, 9.703], [2.402, 7.455, 7.426], [9.241, 6.716, 12.041], [9.585, 5.311, 5.223], [0.938, 0.205, 11.385], [3.72, 5.503, 10.684], [4.741, 8.423, 7.477], [4.603, 8.907, 11.737], [9.493, 6.91, 13.653], [5.104, 2.772, 8.579], [6.108, 8.392, 11.275], [5.697, 9.625, 5.4], [1.774, 3.389, 7.933], [0.944, 5.84, 10.935], [5.662, 4.224, 6.465], [6.061, 6.798, 10.955], [3.788, 7.325, 8.233], [6.488, 9.178, 9.903], [4.378, 4.6, 23.441], [7.878, 9.853, 23.459], [6.127, 1.936, 22.344], [7.878, 0.821, 22.067], [0.919, 2.383, 18.199], [1.16, 7.376, 18.272], [6.129, 8.559, 23.828], [4.379, 3.348, 21.856], [7.881, 8.602, 21.874], [6.071, 4.804, 19.895], [4.179, 7.428, 18.342], [6.125, 5.748, 23.874], [6.124, 0.502, 23.88], [4.408, 2.437, 18.296], [6.133, 2.265, 20.216], [0.742, 3.318, 16.293], [4.361, 8.895, 19.75], [6.032, 6.334, 18.43], [6.12, 7.463, 20.206], [4.378, 0.82, 22.059], [9.934, 5.996, 18.164], [0.982, 3.662, 19.8], [4.377, 9.855, 23.456], [0.877, 0.822, 22.06], [0.877, 4.602, 23.446], [7.915, 3.81, 19.704], [4.38, 8.6, 21.872], [6.106, 0.995, 18.572], [7.876, 4.6, 23.444], [9.687, 4.12, 12.021], [2.628, 0.505, 23.877], [8.179, 9.543, 15.362], [6.328, 6.508, 16.312], [9.776, 4.738, 19.863], [2.629, 7.19, 22.353], [9.624, 3.308, 23.819], [9.632, 2.241, 20.152], [8.014, 6.982, 14.403], [4.416, 3.703, 19.838], [0.844, 8.822, 19.695], [9.631, 8.561, 23.83], [7.88, 8.925, 19.737], [1.292, 4.958, 18.192], [7.914, 0.013, 18.319], [7.878, 6.076, 22.061], [9.627, 1.939, 22.348], [10.212, 5.533, 14.137], [9.629, 7.192, 22.354], [2.629, 5.749, 23.874], [4.338, 10.346, 18.189], [2.598, 9.951, 19.97], [9.56, 7.486, 19.968], [2.618, 2.202, 20.176], [2.629, 3.309, 23.812], [0.873, 3.348, 21.862], [9.629, 0.504, 23.881], [2.628, 1.938, 22.342], [7.877, 3.349, 21.859], [2.716, 4.844, 20.145], [9.627, 5.749, 23.874], [0.879, 6.073, 22.06], [6.094, 10.006, 20.015], [0.878, 8.599, 21.872], [9.679, 1.0, 18.514], [0.878, 9.855, 23.455], [6.128, 7.191, 22.352], [6.126, 3.307, 23.813], [2.622, 0.954, 18.506], [7.9, 5.469, 18.415], [9.675, 9.998, 19.971], [4.379, 6.074, 22.055], [2.628, 8.561, 23.826], [4.077, 0.505, 15.072], [7.81, 7.883, 16.239], [2.892, 1.811, 16.499], [2.506, 4.266, 15.908], [6.396, 5.331, 14.535], [2.613, 7.441, 20.28], [9.382, 7.437, 16.795], [6.863, 1.087, 13.962], [2.188, 10.002, 15.059], [3.462, 1.858, 13.528], [4.217, 4.965, 18.035], [0.175, 10.084, 14.829], [7.67, 2.124, 15.76], [2.654, 6.279, 18.788], [9.775, 4.469, 16.761], [0.892, 10.317, 18.136], [6.948, 9.804, 13.967], [9.76, 1.413, 16.395], [5.412, 9.316, 14.684], [10.388, 8.145, 14.097], [8.124, 3.887, 14.203], [3.936, 3.558, 16.678], [7.77, 2.538, 18.124], [6.011, 1.112, 16.499]]}, "structure_after_r2SCAN": {"cell_angstrom": [10.5, 10.5, 29.0], "elements": "Si O O O O O Si Si Si O O Si O O O O Si O Si O O Si Si O O O Si O O Si O O Si Si O Si O Si O O Si Si Si O O O O O Si O O O O O O O O O Si O O O Si O Si O Si O O O Si O Hf Hf Hf O O O O O O O O O O O O Hf Hf Hf O O Hf Hf Hf O Hf Hf O Hf Hf O O O O O Hf O O O Hf Hf O Hf O O O Hf O Hf O O O O O O O O Hf O O O O O O Hf Hf Hf O Hf O O O O Ce Ti O O Ce O O O O O O Ce Ce Ti O O Ti O O O O Ti O O", "tags": "111000101110100101011000000101000111100011001001010100101011011010010101222211222112211111121122212121211122111121112212211112222212212122211122111111111111111111111111", "positions_angstrom": [[9.874, 5.381, 11.126], [9.102, 5.229, 9.724], [4.213, 10.361, 9.65], [1.648, 9.165, 5.497], [3.771, 7.743, 5.119], [7.476, 1.032, 5.76], [3.005, 2.378, 12.133], [8.667, 5.42, 8.173], [9.694, 3.934, 13.625], [1.836, 1.514, 11.464], [6.097, 4.125, 10.574], [5.131, 8.196, 5.906], [0.167, -0.032, 12.758], [7.151, 5.95, 8.053], [3.136, 3.356, 7.063], [7.165, 7.957, 17.957], [9.757, 3.975, 6.151], [0.09, 2.821, 14.365], [4.71, 3.02, 7.035], [4.236, 2.439, 11.096], [1.982, 4.166, 9.32], [0.182, 9.459, 6.113], [2.316, 7.725, 5.816], [6.136, 0.165, 7.782], [9.752, 8.157, 5.776], [8.655, 4.036, 7.34], [6.038, 0.501, 6.223], [2.096, 9.487, 11.152], [9.465, 2.635, 5.346], [2.262, 4.81, 10.783], [4.958, 1.707, 6.097], [1.26, 6.576, 5.396], [10.224, 6.617, 5.961], [3.558, 9.18, 10.568], [5.213, 5.226, 12.815], [5.488, 2.676, 10.13], [5.48, 3.549, 15.633], [5.891, 5.716, 7.065], [1.317, 1.88, 8.364], [0.708, 3.971, 6.868], [5.828, 0.012, 9.34], [5.271, 5.394, 11.201], [0.189, 0.71, 8.523], [9.818, 6.382, 7.532], [7.22, 8.741, 12.376], [0.458, 9.828, 7.689], [9.933, 0.17, 5.397], [6.382, 1.314, 10.179], [9.016, 1.282, 6.114], [2.349, 3.869, 12.108], [6.062, 6.858, 5.89], [10.515, 0.308, 10.075], [9.345, 1.273, 7.734], [4.539, 5.926, 7.956], [3.486, 7.812, 9.713], [2.402, 7.455, 7.426], [9.204, 6.575, 12.013], [9.585, 5.311, 5.223], [0.983, 0.168, 11.38], [3.742, 5.464, 10.677], [4.741, 8.423, 7.477], [4.669, 8.862, 11.729], [9.484, 6.772, 13.608], [5.104, 2.772, 8.579], [6.161, 8.344, 11.236], [5.697, 9.625, 5.4], [1.774, 3.389, 7.933], [0.958, 5.754, 10.991], [5.662, 4.224, 6.465], [6.09, 6.758, 10.9], [3.788, 7.325, 8.233], [6.538, 9.159, 9.884], [4.388, 4.496, 23.39], [7.888, 9.748, 23.408], [6.137, 1.832, 22.294], [7.888, 0.716, 22.016], [0.919, 2.225, 18.178], [1.165, 7.213, 18.243], [6.139, 8.454, 23.778], [4.389, 3.243, 21.806], [7.891, 8.498, 21.823], [6.08, 4.681, 19.852], [4.201, 7.288, 18.301], [6.135, 5.643, 23.823], [6.134, 0.397, 23.83], [4.408, 2.294, 18.23], [6.144, 2.147, 20.15], [0.784, 3.158, 16.266], [4.374, 8.767, 19.696], [6.056, 6.197, 18.401], [6.139, 7.351, 20.151], [4.388, 0.716, 22.008], [9.953, 5.827, 18.106], [0.999, 3.537, 19.756], [4.387, 9.75, 23.405], [0.887, 0.717, 22.009], [0.887, 4.497, 23.396], [7.927, 3.676, 19.658], [4.39, 8.496, 21.822], [6.118, 0.867, 18.512], [7.886, 4.496, 23.394], [9.698, 3.989, 11.992], [2.638, 0.4, 23.826], [8.266, 9.385, 15.334], [6.354, 6.356, 16.282], [9.798, 4.614, 19.814], [2.639, 7.086, 22.303], [9.634, 3.204, 23.769], [9.623, 2.125, 20.103], [8.01, 6.849, 14.364], [4.43, 3.567, 19.783], [0.854, 8.682, 19.648], [9.641, 8.456, 23.779], [7.893, 8.806, 19.694], [1.321, 4.792, 18.121], [7.93, -0.114, 18.264], [7.888, 5.971, 22.01], [9.637, 1.834, 22.298], [10.209, 5.406, 14.106], [9.639, 7.087, 22.304], [2.639, 5.645, 23.823], [4.346, 10.211, 18.12], [2.612, 9.836, 19.923], [9.56, 7.372, 19.902], [2.642, 2.09, 20.123], [2.639, 3.204, 23.761], [0.883, 3.244, 21.812], [9.639, 0.399, 23.83], [2.638, 1.833, 22.292], [7.887, 3.244, 21.808], [2.733, 4.734, 20.097], [9.637, 5.644, 23.824], [0.889, 5.969, 22.01], [6.099, 9.891, 19.95], [0.888, 8.495, 21.822], [9.701, 0.854, 18.493], [0.888, 9.751, 23.404], [6.138, 7.087, 22.302], [6.136, 3.202, 23.763], [2.626, 0.815, 18.469], [7.918, 5.319, 18.367], [9.693, 9.884, 19.942], [4.389, 5.969, 22.005], [2.638, 8.457, 23.776], [4.119, 0.37, 15.088], [7.841, 7.738, 16.206], [2.851, 1.68, 16.451], [2.529, 4.13, 15.842], [6.393, 5.21, 14.496], [2.627, 7.332, 20.223], [9.41, 7.248, 16.722], [7.074, 0.971, 13.924], [2.278, 9.801, 15.073], [3.514, 1.758, 13.534], [4.237, 4.826, 17.981], [0.254, 9.911, 14.807], [7.771, 2.006, 15.739], [2.673, 6.139, 18.741], [9.78, 4.262, 16.739], [0.902, 10.155, 18.09], [7.052, 9.685, 13.938], [9.808, 1.24, 16.351], [5.491, 9.232, 14.646], [10.388, 8.018, 14.01], [8.13, 3.766, 14.179], [3.951, 3.436, 16.629], [7.774, 2.406, 18.063], [6.037, 1.0, 16.425]]}, "run_times": ["melt and quench of 2 cells with the learned potential PET-MAD, 64 runs (168 atoms): 2,435 to 5,540 s each on 4 vCPUs (AMD EPYC, Intel Xeon).", "r²SCAN relaxation, 128 runs (168 atoms): 388 to 6,854 s each on 16 vCPUs (AMD EPYC, Intel Xeon).", "HSE06 single point, 3 runs (168 atoms): 588 to 840 s each on 16 vCPUs (AMD EPYC)."]}